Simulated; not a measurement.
{"formula": "Fr(H2SeO3)(HSeO3)", "space_group": "P1", "property": "electric field gradients and quadrupole couplings", "method": {"name": "r²SCAN", "program": "dft", "known_error": "In our tests on 74 crystals, 83 quadrupole couplings of various elements lay typically 10% from the measured ones, and within 25% four times in five, though small ones can be far off."}, "notes": ["The gradients are for atoms at rest. Vzz is the tensor's principal value of largest size. A coupling is the size of eQVzz/h, for the isotope's tabulated quadrupole moment Q (Stone, IAEA, INDC(NDS)-0833, 2021). A site's number counts its element's sites in the structure's order.", "We haven't compared a gradient at Fr1 and Fr2 with measurement, so the known error doesn't cover it.", "Our tests had no ²H. Where water or a CH₃, NH₃ or NH₄ group turns, a measured coupling is an average, and can be far smaller.", "The values leave out spin–orbit coupling.", "The remaining notes are on the crystal's structure and ground state.", "Nearly all the compounds of Fr from which the hull is built are copies of like elements' compounds, so a missing competing phase is likelier than usual.", "The gap in r²SCAN is typically 20 to 30% too narrow, by our tests."], "caution": "Some of these results are doubtful; see the notes after them.", "structure": {"cell": {"a": 6.007, "b": 6.584, "c": 9.438, "alpha": 92.21, "beta": 106.48, "gamma": 91.51}, "sites": [["Fr", "1a", 0, 0, 0], ["Fr", "1a", 0.2369, 0.5271, 0.3302], ["H", "1a", 0.3645, 0.0522, 0.4112], ["H", "1a", 0.5751, 0.7802, 0.6739], ["H", "1a", 0.5875, 0.2778, 0.1375], ["H", "1a", 0.6402, 0.2977, 0.6492], ["H", "1a", 0.6591, 0.7757, 0.2053], ["H", "1a", 0.8818, 0.4781, 0.9279], ["Se", "1a", 0.3157, 0.0337, 0.6949], ["Se", "1a", 0.5066, 0.5148, 0.9518], ["Se", "1a", 0.7405, 0.0401, 0.3852], ["Se", "1a", 0.9423, 0.5307, 0.6509], ["O", "1a", 0.0273, 0.4357, 0.8201], ["O", "1a", 0.2211, 0.0976, 0.5177], ["O", "1a", 0.4064, 0.7799, 0.6736], ["O", "1a", 0.4318, 0.0254, 0.3239], ["O", "1a", 0.4448, 0.3184, 0.0585], ["O", "1a", 0.4712, 0.7202, 0.0484], ["O", "1a", 0.5715, 0.1601, 0.7614], ["O", "1a", 0.678, 0.3836, 0.5708], ["O", "1a", 0.7776, 0.8001, 0.3053], ["O", "1a", 0.7924, 0.1984, 0.2658], ["O", "1a", 0.8146, 0.5074, 0.0148], ["O", "1a", 0.8405, 0.7583, 0.6762]], "relaxed_in": "r²SCAN", "starting_structure": "a guess, made by putting other elements into another crystal's structure, with its cell estimated from like compounds, by learned potentials and a fit to DFT's volumes"}, "values": {"sites": {"Fr1": {"Vzz_1e21_V_per_m2": -8.75, "asymmetry": 0.51}, "Fr2": {"Vzz_1e21_V_per_m2": -9.5, "asymmetry": 0.25}, "H1": {"Vzz_1e21_V_per_m2": 2.02, "asymmetry": 0.18, "isotope": "2H", "quadrupole_coupling_size_MHz": 0.14, "highest_NQR_line_MHz": 0.111}, "H2": {"Vzz_1e21_V_per_m2": 2.44, "asymmetry": 0.14, "isotope": "2H", "quadrupole_coupling_size_MHz": 0.169, "highest_NQR_line_MHz": 0.132}, "H3": {"Vzz_1e21_V_per_m2": 2.43, "asymmetry": 0.15, "isotope": "2H", "quadrupole_coupling_size_MHz": 0.168, "highest_NQR_line_MHz": 0.132}, "H4": {"Vzz_1e21_V_per_m2": 2.25, "asymmetry": 0.18, "isotope": "2H", "quadrupole_coupling_size_MHz": 0.155, "highest_NQR_line_MHz": 0.123}, "H5": {"Vzz_1e21_V_per_m2": 2.43, "asymmetry": 0.15, "isotope": "2H", "quadrupole_coupling_size_MHz": 0.168, "highest_NQR_line_MHz": 0.132}, "H6": {"Vzz_1e21_V_per_m2": 2.05, "asymmetry": 0.18, "isotope": "2H", "quadrupole_coupling_size_MHz": 0.141, "highest_NQR_line_MHz": 0.112}, "Se1": {"Vzz_1e21_V_per_m2": -38.9, "asymmetry": 0.36}, "Se2": {"Vzz_1e21_V_per_m2": -39.6, "asymmetry": 0.29}, "Se3": {"Vzz_1e21_V_per_m2": -40.3, "asymmetry": 0.27}, "Se4": {"Vzz_1e21_V_per_m2": -38.6, "asymmetry": 0.4}, "O1": {"Vzz_1e21_V_per_m2": 13.9, "asymmetry": 0.1, "Vzz_axis": "towards a neighbouring Se", "isotope": "17O", "quadrupole_coupling_size_MHz": 8.63, "highest_NQR_line_MHz": 2.58}, "O2": {"Vzz_1e21_V_per_m2": 13.6, "asymmetry": 0.13, "Vzz_axis": "towards a neighbouring Se", "isotope": "17O", "quadrupole_coupling_size_MHz": 8.4, "highest_NQR_line_MHz": 2.51}, "O3": {"Vzz_1e21_V_per_m2": 12.7, "asymmetry": 0.91, "Vzz_axis": "at 46° to the line to its nearest atom, an H", "isotope": "17O", "quadrupole_coupling_size_MHz": 7.86, "highest_NQR_line_MHz": 2.11}, "O4": {"Vzz_1e21_V_per_m2": 12.8, "asymmetry": 0.91, "Vzz_axis": "along a", "isotope": "17O", "quadrupole_coupling_size_MHz": 7.95, "highest_NQR_line_MHz": 2.13}, "O5": {"Vzz_1e21_V_per_m2": 13.8, "asymmetry": 0.9, "Vzz_axis": "at 48° to the line to its nearest atom, an H", "isotope": "17O", "quadrupole_coupling_size_MHz": 8.54, "highest_NQR_line_MHz": 2.3}, "O6": {"Vzz_1e21_V_per_m2": 13.9, "asymmetry": 0.09, "Vzz_axis": "towards a neighbouring Se", "isotope": "17O", "quadrupole_coupling_size_MHz": 8.58, "highest_NQR_line_MHz": 2.57}, "O7": {"Vzz_1e21_V_per_m2": 14.1, "asymmetry": 0.14, "Vzz_axis": "towards a neighbouring Se", "isotope": "17O", "quadrupole_coupling_size_MHz": 8.7, "highest_NQR_line_MHz": 2.6}, "O8": {"Vzz_1e21_V_per_m2": 12.4, "asymmetry": 0.94, "Vzz_axis": "at 49° to the line to its nearest atom, an H", "isotope": "17O", "quadrupole_coupling_size_MHz": 7.7, "highest_NQR_line_MHz": 2.06}, "O9": {"Vzz_1e21_V_per_m2": 13.2, "asymmetry": 0.93, "Vzz_axis": "at 48° to the line to its nearest atom, an H", "isotope": "17O", "quadrupole_coupling_size_MHz": 8.17, "highest_NQR_line_MHz": 2.19}, "O10": {"Vzz_1e21_V_per_m2": 14.5, "asymmetry": 0.13, "Vzz_axis": "towards a neighbouring Se", "isotope": "17O", "quadrupole_coupling_size_MHz": 8.99, "highest_NQR_line_MHz": 2.69}, "O11": {"Vzz_1e21_V_per_m2": 12.8, "asymmetry": 0.91, "Vzz_axis": "along a", "isotope": "17O", "quadrupole_coupling_size_MHz": 7.94, "highest_NQR_line_MHz": 2.13}, "O12": {"Vzz_1e21_V_per_m2": 13.7, "asymmetry": 0.22, "Vzz_axis": "towards a neighbouring Se", "isotope": "17O", "quadrupole_coupling_size_MHz": 8.46, "highest_NQR_line_MHz": 2.51}}}, "ground_state": {"method": "r²SCAN", "program": "dft", "energy_above_hull_meV_per_atom": 0, "magnetic_order": "none"}, "notes_on_the_results": {"notes": ["By Löwdin's projections, O1's p orbital along the axis of Vzz holds 1.40 electrons, and the two across it 1.79 each on average; O10's p orbital along the axis of Vzz holds 1.39 electrons, and the two across it 1.79 each on average; O7's p orbital along the axis of Vzz holds 1.40 electrons, and the two across it 1.79 each on average. These counts move charge from anions to cations, so they compare only between sites with like neighbours, and to about 0.03 electron. In our tests such counts followed large changes of a gradient, but not always those of about 10%.", "Where the asymmetry is near 1, Vzz's sign and axis say little."]}, "run_times": {"this_property": ["r²SCAN single point with electric field gradients (24 atoms, 96 k-points): 32 s on 16 vCPUs (Intel Xeon).", "r²SCAN single point (24 atoms, 96 k-points): 46 s on 16 vCPUs (Intel Xeon).", "Together these used 21 vCPU-minutes."]}}